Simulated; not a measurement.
{"formula": "MoFeRh6", "space_group": "P4/mmm", "property": "orbital make-up of the electronic states", "method": {"name": "r²SCAN, with Löwdin's projections of the states", "program": "our DFT code", "known_error": "In our tests on 61 crystals, our DFT code and VASP agreed within 0.05 eV on a centre and 1 point on a share nine times in ten, but another choice of orbitals often changes a share by 10 to 60% of itself, and typically moves a centre by 0.1 eV, or by 0.3 for an early metal's d and 0.7 for a metal's p."}, "notes": ["Our DFT code projects the states on free atoms' orbitals, made orthogonal by Löwdin's method, and our own script averages over energy, so counts and shares are approximate.", "A shell's centre is the mean energy of the middle 80% of its filled states, over all its element's atoms, and its marks are the means around their 10% and 90% points. Its count includes its share of the bonds, so a formally empty shell has one too.", "Energies are from the Fermi level, and states are counted down to −12 eV, or −17 for Mo 4d. A shell may have gaps between its marks, so its centre is a mean and needn't be a level. Weight in a distant band can pull a mark far out, and the centre too.", "Densities of states are of both spins, and are converged to about 5%, except beside narrow peaks and in dips. Those at the Fermi level are averaged over about 0.1 eV, so beside a steep edge they take in its tail.", "The rest of the states lies in shells that aren't named, such as most elements' outer s, or in no orbital, as between the atoms. Most metals' empty p shells aren't projected on, so their neighbours' counts and shares take in part of that weight.", "The remaining notes are on the crystal's structure and ground state.", "r²SCAN puts the magnetic metals Cr, Fe and Co too low in energy beside many of their compounds, so one that has been made can seem unstable, most of all where that element is among its competing phases.", "r²SCAN can give a metal moments that are too large, or that the real one lacks, and can choose the wrong order."], "structure": {"cell": {"a": 3.808, "c": 7.601}, "sites": [["Mo", "1a", 0, 0, 0], ["Fe", "1b", 0, 0, 0.5], ["Rh", "1c", 0.5, 0.5, 0], ["Rh", "1d", 0.5, 0.5, 0.5], ["Rh", "4i", 0, 0.5, 0.2484]], "relaxed_in": "r²SCAN", "starting_structure": "a calculated one from the Alexandria database"}, "values": {"filled_shells": {"Mo 4d": {"electrons_per_atom": 5.0, "centre_eV": -3.42, "lower_mark_eV": -5.7, "upper_mark_eV": -0.9}, "Fe 3d": {"electrons_per_atom": 6.4, "centre_eV": -3.81, "lower_mark_eV": -5.5, "upper_mark_eV": -1.2}, "Rh 4d": {"electrons_per_atom": 8.2, "centre_eV": -3.07, "lower_mark_eV": -5.4, "upper_mark_eV": -0.8}}, "states_at_the_fermi_level_per_eV_per_atom": 0.65, "mean_states_per_eV_per_atom_in_ranges_from_the_fermi_level": {"−1.5 to 0 eV": 1.14, "−0.3 to 0 eV": 0.73, "0 to 0.3 eV": 0.69, "0 to 1.5 eV": 1.04}, "shares_at_the_fermi_level_percent": {"Rh 4d": 70, "Mo 4d": 12, "Fe 3d": 7, "the rest": 11}, "states_at_the_fermi_level_per_eV_per_atom_of_its_element": {"Mo 4d": 0.61, "Fe 3d": 0.35, "Rh 4d": 0.61}}, "ground_state": {"method": "r²SCAN", "program": "our DFT code", "energy_above_hull_meV_per_atom": 10, "magnetic_order": "antiferromagnetic"}, "notes_on_the_results": {"notes": ["Within 1.5 eV of the Fermi level the density of states, per eV and atom and averaged over about 0.1 eV, is highest (1.51) at −1.15 eV. Within 1.5 eV of the Fermi level it is lowest (0.65) at the Fermi level."]}, "run_times": {"this_property": ["Our DFT code, r²SCAN single point with density of states (16 atoms, 243 k-points, 1,445-point k-mesh for the density of states, spin-polarised): 44 s on 16 vCPUs (AMD EPYC)."]}}